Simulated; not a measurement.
{"formula": "Co2Pd", "space_group": "Pnma", "property": "magnetic moments under pressure", "method": {"name": "r²SCAN, from cells of slightly less and more volume with the shape and atoms relaxed, at 0 K", "program": "dft", "known_error": "In our tests of r²SCAN on three strongly magnetic metals, the net moment's fall with pressure was within 12% of the measured one in two of them, but three times too small in YFe₂, and in 29 crystals whose d ln m/d ln V was 1 or more, another meta-GGA found no magnetic order in half, and typically differed by a factor of two in the rest."}, "notes": ["The remaining notes are on the crystal's structure and ground state.", "r²SCAN puts the magnetic metals Cr, Fe and Co too low in energy beside many of their compounds, so one that has been made can seem unstable, most of all where that element is among its competing phases.", "r²SCAN can give a metal moments that are too large, or that the real one lacks, and can choose the wrong order."], "values": {"log_moment_slope_with_log_volume": 0.25, "hydrostatic_bulk_modulus_GPa": 191}, "structure": {"cell": {"a": 4.551, "b": 4.181, "c": 7.753}, "sites": [["Co", "4c", 0.1494, 0.25, 0.0013], ["Co", "4c", 0.1874, 0.25, 0.3248], ["Pd", "4c", 0.1457, 0.25, 0.6562]], "relaxed_in": "r²SCAN", "starting_structure": "a calculated one from the Alexandria database"}, "ground_state": {"method": "r²SCAN", "program": "dft", "energy_above_hull_meV_per_atom": 68, "magnetic_order": "ferromagnetic"}, "notes_on_the_results": {"notes": ["With 2% less and more volume (steps of 0.02 in ln V), and the shape and atoms relaxed, in the same magnetic order, the pressure changes by +4.08 and −3.57 GPa, which is a bulk modulus of 191 GPa. Each 1% of volume changes a by 0.35%, b by 0.32% and c by 0.32%.", "The integral of the spin density's size, which is 1.62 μB per atom, changes by −0.54% when squeezed and by +0.47% when stretched, so d ln m/d ln V is 0.25. The net moment changes by −0.020 and +0.023 μB per formula unit."]}, "run_times": {"this_property": ["r²SCAN relaxation in a fixed cell, 8 runs (12 atoms, 630 k-points, spin-polarised): from 52 s (2 steps) to 90 s (4 steps) on 16 vCPUs (Intel Xeon), summing to 9.2 min."]}}